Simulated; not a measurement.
{"formula": "K2TlAsBr6", "space_group": "R3", "property": "spin–orbit splittings at the band edges", "method": {"name": "r²SCAN with spin–orbit coupling", "program": "dft", "known_error": "In our tests on 11 semiconductors with no atom heavier than tellurium, r²SCAN's split-off energies were typically 5% under the measured ones (in Carrier and Wei, arXiv:cond-mat/0403409), while its gaps are usually too narrow, and its spin splittings have had only one test against measurement (Sakano et al., arXiv:1205.3005)."}, "notes": ["The bands, and so the gap, were made self-consistent with spin–orbit coupling, with no atom moved.", "Coordinates of k are in the reciprocal axes of the conventional cell.", "The remaining notes are on the crystal's structure and ground state.", "Without spin–orbit coupling, the gap in r²SCAN+rVV10 of a halide of Tl or Pb is typically about 10% too narrow.", "With spin–orbit coupling a gap in r²SCAN+rVV10 is usually too narrow, so it needn't be nearer the real one than the gap without."], "structure": {"cell": {"a": 7.926, "c": 19.269}, "sites": [["K", "3a", 0, 0, 0], ["K", "3a", 0, 0, 0.4879], ["Tl", "3a", 0, 0, 0.2133], ["As", "3a", 0, 0, 0.707], ["Br", "9b", 0.0311, 0.419, 0.4504], ["Br", "9b", 0.0856, 0.7068, 0.292]], "relaxed_in": "r²SCAN+rVV10", "starting_structure": "a calculated one from the Alexandria database"}, "values": {"r²SCAN_gap_without_the_coupling_eV": 1.86, "r²SCAN_gap_with_the_coupling_eV": 1.52, "valence_top_at": "Γ", "conduction_bottom_at": "near k = (0.03, 0, 0)", "valence_spin_splitting_meV": 0, "valence_spin_splitting_coefficient_α_eV_Å": 0.13, "conduction_split_off_energy_eV": 0.49, "conduction_spin_splitting_meV": 30, "conduction_spin_splitting_coefficient_α_eV_Å": 0.53}, "ground_state": {"method": "r²SCAN+rVV10", "program": "dft", "energy_above_hull_meV_per_atom": 46, "magnetic_order": "none"}, "notes_on_the_results": {"notes": ["Without the coupling, the conduction edge at Γ has three levels within 206 meV. With it, the second pair of levels there lies 448 meV higher than the first, and the third 575 meV higher. That fits one threefold level which the crystal field has split, with a split-off energy of 488 meV, though the levels' orbitals weren't examined.", "Without the coupling, the valence edge isn't a threefold level that lies clear of the other bands, so it gets no split-off energy.", "Spins at the valence edge: the band's two branches lie within 1 meV of each other. Near Γ they part by 2αk, with a linear coefficient α of 0.13 eV Å across [0 0 1] and next to nothing along it. The spins circle round the point at right angles to k, in Rashba's pattern. Their component along any one axis makes up at most 50% of their squared length, with each direction of k weighted by its splitting squared. Rashba's pattern makes up 90% of the spins' squared length, with the same weights.", "Spins at the conduction edge: the band's two branches lie 30 meV apart. The edge lies 0.029 Å⁻¹ from Γ, where time reversal makes them meet, and 5.2 meV lower than the band there. Near Γ they part by 2αk, with a linear coefficient α of 0.53 eV Å across [0 0 1] and 0.21 along it. The spins mix Rashba's pattern with a radial one. Their component along any one axis makes up at most 55% of their squared length, with each direction of k weighted by its splitting squared. But the spin–orbit field that splits the branches keeps less to one axis than the spins do, since they follow it more fully along some axes than along others. The field's share, which is the largest α² over the sum of α² along α's three principal axes, is 46%, and counts as the overall share. Rashba's pattern makes up 43% of the spins' squared length, with the same weights."]}, "run_times": {"this_property": ["r²SCAN single point, 2 runs (10 atoms): 13 s (3×3×3 k-mesh) and 21 s (5×5×5 k-mesh) on 4 vCPUs (Intel Xeon).", "r²SCAN single point with band energies, 2 runs (10 atoms, 3×3×3 k-mesh): 11 s (bands at 3 k-points) and 31 s (bands at 46 k-points) on 4 vCPUs (Intel Xeon).", "r²SCAN+SOC single point with band energies (10 atoms, 3×3×3 k-mesh, with a search for the band edges over many further k-points): 47 s on 16 vCPUs (Intel Xeon).", "Together these used 18 vCPU-minutes."]}}